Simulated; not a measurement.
{"material": "rutile TiO₂, as a (001) film at −2% biaxial strain", "wanted": "its permittivity, soft modes and gap, as a capacitor's dielectric", "series": ["rutile TiO₂, as a (hkl) film at −2% biaxial strain: the film's plane changes", "rutile TiO₂, as a (001) film under biaxial strain: the strain changes"], "method": "Plane-wave PAW DFT in VASP 6.6.1 (a patched build, r10), at 0 K and without spin, in a neutral periodic cell, Ti₈O₁₆. It has a cutoff of 600 eV, mostly the GW potentials, a correction for Pulay stress, and 16 k-points, moved a quarter of a step off Γ. The learned potential PET-MAD searched for distortions from 33 shaken starts, and PBEsol relaxed its lowest minimum. Each functional relaxed the atoms and the lattice itself, and went on downhill wherever a vibration at Γ was unstable, alone or with a strain, whose stiffness was taken from the learned potential. So only distortions with this cell's period were tried. The film is a bulk cell with no surfaces, which can stretch and shear out of its plane. Its strain is counted from the stress-free cell's lattice in the same functional, made tetragonal at its own volume, and is positive in tension. Force constants are by central differences: along all 69 directions in PBEsol, and along the soft and polar ones (15 in r²SCAN+rVV10 and 15 in the LDA) in the others, with PBEsol's between the rest. Optical permittivities and Born charges are by perturbation theory, which VASP doesn't have for meta-GGAs. So each permittivity that is labelled r²SCAN+rVV10 has that functional's structure and forces, but PBEsol's optical part and Born charges on that structure. For fields of 1 MV/cm, the atoms are relaxed at fixed strain under the field's forces on their zero-field Born charges, with the symmetry that the field leaves. Gaps are on a finer mesh through Γ. A hybrid's is for the r²SCAN+rVV10 structure, as PBEsol's gap there plus the hybrid's change from it on a coarse mesh. The dielectric-dependent hybrid is PBE0 with its share of exact exchange set to 1 over PBEsol's mean optical permittivity there.", "definitions": "Permittivities are relative and at fixed strain, for one domain with classical ions at 0 K, and have no part from moving walls, hopping defects or carriers. a, b and c are the conventional axes of the ideal rutile structure, as this cell deforms them. Where it shears them, values along a, b and c are along the three perpendicular directions that lie nearest to them. A mean is a third of the trace. A numerical range is for every force constant being 0.1 eV/Å² stiffer or softer, and a permittivity is given as over a value where a direction that carries a dipole is too flat to resolve. The permittivity between two fields is the change in electric displacement over the change in field, each applied to the relaxed cell. An axis's soft mode is the lowest transverse vibration that gives at least a tenth of the ions' permittivity along it, or else the one that gives most. Where several give about a tenth, a slight change in the forces can change which that is. Even with no strain, a film's plane can split equal vibrations, and so their share. A negative frequency is an imaginary one. A polar distortion is one that allows a polarisation which the ions on their ideal sites wouldn't, and may be only a dopant's off-centring. Shifts are from the nearest ideal sites, less the anions' mean shift. Their polarisation has no part from the electrons, and includes that of the atoms that move around a dopant or vacancy, which isn't ferroelectricity. Space groups hold within 0.012 Å, and coordinations are Hoppe's effective ones. A cell's framework is the bonds of the cations on Ti's sites, up to 1.3 times each one's mean length. The cell counts as its phase while it keeps most of the ideal framework's bonds, gains few others, and keeps roughly its shape, so it may be tilted, distorted, or rebuilt around a dopant.", "known_errors": ["Against measurements, where the first method is judged by marks that were set beforehand. In these checks alone, a cell with any polar distortion counts as having a 1/ε of 0, since none of the measured crystals is ferroelectric.", "1/ε of rutile, anatase, SnO₂ and GeO₂ at room temperature, in r²SCAN+rVV10, PBEsol and the LDA: 7 values are off by a mean 27%, 31% and 21%, or with signs −23%, −31% and −19% (mark 20%). That misses.", "1/ε of rutile, titanates and BaZrO₃ under 50 K, in r²SCAN+rVV10, PBEsol and the LDA: 6 values are off by a mean 32%, 49% and 31%, or with signs −27%, −49% and −2.7% (mark 20%). That misses.", "1/ε between undoped oxides or their axes, in r²SCAN+rVV10, PBEsol and the LDA: 20 changes are off by 23%, 24% and 26% of their mean size (mark 50%); the sign is right in 20, 20 and 20 of 20 (mark 80%). That passes. Scored again afterwards, with each polar cell's own permittivity: 20 changes are off by 24%, 26% and 26% of their mean size; the sign is right in 20, 19 and 20 of 20.", "Anatase's soft mode under strain, with no measurement on strained rutile, in r²SCAN+rVV10, PBEsol and the LDA: 3 changes are off by 113%, 121% and 62% of their mean size (mark 50%); the sign is right in 3, 3 and 3 of 3 (mark 100%). That misses.", "SrTiO₃'s permittivity between ±1 MV/cm at room temperature, from a fit that is probably extrapolated, and which of two directions in rutile a field lowers more, in r²SCAN+rVV10, PBEsol and the LDA: 1 value is off by 39%, 54% and 17%, or with signs 39%, 54% and 17% (mark 30%); the sign is right in 1, 1 and 1 of 1 (mark 100%). That misses.", "Undoped oxides' soft modes at room temperature, in r²SCAN+rVV10, PBEsol and the LDA: 11 values are off by a mean 17%, 27% and 15%, or with signs −14%, −27% and −9% (mark 15%). That misses.", "Lattice constants from rutile to RuO₂, IrO₂ and SnO₂, in r²SCAN+rVV10, PBEsol and the LDA: 6 changes are off by 10%, 17% and 16% of their mean size (mark 20%); the sign is right in 6, 6 and 6 of 6 (mark 100%). That passes.", "Undoped oxides' lattice constants at room temperature, in r²SCAN+rVV10, PBEsol and the LDA: 12 values are off by a mean 0.2%, 0.3% and 1.2%, or with signs −0.2%, −0.3% and −1.2% (mark 0.5%). That passes.", "Undoped oxides' optical permittivity, which for the first method is PBEsol's on its structure, in r²SCAN+rVV10, PBEsol and the LDA: 7 values are off by a mean 15%, 16% and 15%, or with signs 15%, 16% and 15% (mark 10%). That misses.", "Undoped oxides' gaps, mostly optical ones, in HSE06, the dielectric-dependent hybrid, r²SCAN+rVV10, PBEsol and the LDA: 18 values are off by a mean 8%, 6%, 29%, 42% and 40%, or with signs −2.6%, 3.0%, −29%, −42% and −40% (mark 10%); 11 changes are off by 38%, 20%, 38%, 48% and 43% of their mean size (mark 50%); the sign is right in 10, 11, 10, 9 and 10 of 11 (mark 80%). That passes.", "Undoped rutile TiO₂ is much too soft here. Its permittivity in r²SCAN+rVV10 is about 270 along a and 440 along c, against a measured 90 and 167 at room temperature, and 115 and 251 at 4 K (Samara and Peercy). So it probably turns polar too readily with strain or dopants. In PBEsol even the stress-free crystal distorts, by its vibration at (½, ½, ¼), which the real one doesn't.", "A ferroelectric cell's permittivity is that of one frozen domain. So a dopant or strain that makes it more polar can lower it here, and yet raise it at room temperature, by bringing the Curie point nearer. No such permittivity has a check against measurements.", "A finer k-mesh moved a soft mode's force constant by up to 0.1 eV/Å² in rutile, anatase and SrTiO₃, which is about 3% of a permittivity of 100, and 30% of one of 1,000. Equivalent axes can differ by as much. Four cases were repeated whole on finer meshes, which moved their gaps by under 1%.", "In the first 63 repeats in Quantum ESPRESSO, with other potentials, PBEsol's 1/ε differed by a median 3%. Soft crystals differed more: KTaO₃'s permittivity was about 330 here and 2,500 there, and BaO's 109 and 75.", "The learned potential slightly favours polar forms. Of the first 135 cells that were searched again from another seed, two ended lower, by 1 and 4 meV per formula unit. "], "static_permittivity_normal_to_the_film": {"r²SCAN+rVV10": 265, "PBEsol": 457, "LDA": 219}, "static_permittivity_along_a_b_c": {"r²SCAN+rVV10": [167, 167, 265], "PBEsol": [221, 221, 457], "LDA": [147, 147, 219]}, "mean_static_permittivity": {"r²SCAN+rVV10": 200, "PBEsol": 300, "LDA": 171}, "optical_permittivity_along_a_b_c": {"PBEsol on the r²SCAN+rVV10 structure": [7.61, 7.61, 8.71], "PBEsol": [7.56, 7.56, 8.71], "LDA": [7.64, 7.64, 8.73]}, "normal to the film": {"static_permittivity's_numerical_range": {"r²SCAN+rVV10": [253, 278], "PBEsol": [421, 500], "LDA": [211, 228]}, "permittivity_between_fields_of_±1_MV_per_cm": {"r²SCAN+rVV10": 232, "PBEsol": 315, "LDA": 204}, "polarisation_gained_in_each_field_uC_per_cm2": {"r²SCAN+rVV10": [20.42, 20.42], "PBEsol": [27.78, 27.78], "LDA": [17.95, 17.95]}, "energy_stored_in_each_field_J_per_cm3": {"r²SCAN+rVV10": [9.5, 9.5], "PBEsol": [11.62, 11.62], "LDA": [8.61, 8.61]}}, "soft_mode_along_a_b_c_per_cm": {"r²SCAN+rVV10": [143, 143, 137], "PBEsol": [123, 123, 104], "LDA": [150, 150, 153]}, "its_share_of_the_ions'_permittivity": {"r²SCAN+rVV10": [0.96, 0.96, 1.0], "PBEsol": [0.97, 0.97, 1.0], "LDA": [0.95, 0.95, 1.0]}, "the_cell's_lowest_and_highest_optical_vibration_per_cm": {"PBEsol": [46, 831]}, "gap_eV": {"r²SCAN+rVV10": 2.23, "PBEsol": 1.86, "LDA": 1.85, "HSE06": 3.45, "dielectric-dependent hybrid": 3.02}, "dielectric-dependent_hybrid's_share_of_exact_exchange": 0.125, "space_group": {"r²SCAN+rVV10": "P4_2/mnm", "PBEsol": "P4_2/mnm", "LDA": "P4_2/mnm"}, "a_b_c_A": {"r²SCAN+rVV10": [4.492, 4.492, 2.992], "PBEsol": [4.501, 4.501, 2.98], "LDA": [4.46, 4.46, 2.961]}, "angles_deg": {"r²SCAN+rVV10": [90.0, 90.0, 90.0], "PBEsol": [90.0, 90.0, 90.0], "LDA": [90.0, 90.0, 90.0]}, "volume_per_formula_unit_A3": {"r²SCAN+rVV10": 30.19, "PBEsol": 30.19, "LDA": 29.46}, "mean_polar_shift_of_Ti_along_a_b_c_A": {"r²SCAN+rVV10": [0.0, 0.0, 0.0], "PBEsol": [0.0, 0.0, 0.0], "LDA": [0.0, 0.0, 0.0]}, "as_a_film": {"normal_along_a_b_c": [0.0, 0.0, 1.0], "mean_stress_in_the_plane_GPa": {"r²SCAN+rVV10": -8.4, "PBEsol": -7.7, "LDA": -8.5}, "energy_over_the_stress-free_cell_meV_per_formula_unit": {"r²SCAN+rVV10": 31.3, "PBEsol": 28.7, "LDA": 30.8}}, "what_explains_them_in_r²SCAN+rVV10": {"by_element": {"Ti": {"mean_bond_A": 1.941, "shortest_bond_A": 1.931, "coordination": 6.0, "largest_shift_A": 0.0, "mean_PBEsol_born_charge_along_a_b_c_e": [6.51, 6.51, 7.53]}, "O": {"largest_shift_A": 0.01, "mean_PBEsol_born_charge_along_a_b_c_e": [-3.25, -3.25, -3.77]}}, "framework's_bonds": {"ideal": 48, "lost": 0, "new": 0}, "valence_edge": {"over_the_mean_potential_at_the_oxygen_cores_eV": 122.84, "elements'_shares": {"O": 0.99}}, "conduction_edge": {"over_the_mean_potential_at_the_oxygen_cores_eV": 125.08, "elements'_shares": {"Ti": 0.97}}}, "changes": {"from": "rutile TiO₂, as a (001) film at 0% biaxial strain", "1000 over the static permittivity normal to the film": {"r²SCAN+rVV10": 1.5, "PBEsol": 1.1, "LDA": 1.6, "methods_agree_on_the_sign": "yes"}, "1000 over the mean static permittivity": {"r²SCAN+rVV10": 1.9, "PBEsol": 1.3, "LDA": 1.8, "methods_agree_on_the_sign": "yes"}, "the permittivity between fields of ±1 MV/cm normal to the film": {"r²SCAN+rVV10": -72.0, "PBEsol": -100.0, "LDA": -68.0, "methods_agree_on_the_sign": "yes"}, "the gap, in eV": {"r²SCAN+rVV10": 0.02, "PBEsol": -0.01, "LDA": 0.01, "HSE06": 0.05, "dielectric-dependent hybrid": 0.02, "methods_agree_on_the_sign": "too close to tell"}}, "r²SCAN+rVV10_structure": {"cell_A": [[4.492, 4.492, 0.0], [4.492, -4.492, 0.0], [-4.492, 0.0, -5.985]], "fractional_positions": {"Ti": "0.3750 0.8750 0.7500; 0.1250 0.6250 0.2500; 0.8750 0.3750 0.7500; 0.2500 0.2500 0.5000; 0.6250 0.1250 0.2500; 0.0000 0.0000 0.0000; 0.7500 0.7500 0.5000; 0.5000 0.5000 0.0000", "O": "0.3750 0.1789 0.7500; 0.3750 0.5711 0.7500; 0.0539 0.7500 0.5000; 0.4461 0.7500 0.5000; 0.1250 0.3211 0.2500; 0.1250 0.9289 0.2500; 0.1961 0.5000 0.0000; 0.8750 0.0711 0.7500; 0.8750 0.6789 0.7500; 0.5539 0.2500 0.5000; 0.9461 0.2500 0.5000; 0.6250 0.4289 0.2500; 0.3039 0.0000 0.0000; 0.6961 0.0000 0.0000; 0.6250 0.8211 0.2500; 0.8039 0.5000 0.0000"}}, "run_times": ["a search with the learned potential PET-MAD, 2 runs (24 atoms): 55 to 63 s each on 16 vCPUs (AMD EPYC).", "PBEsol relaxation in VASP, 6 runs (24 atoms): 137 to 577 s each on 16 vCPUs (AMD EPYC, Intel Xeon).", "PBEsol forces on displaced atoms in VASP, 9 runs (24 atoms): 498 to 931 s each on 16 vCPUs (AMD EPYC, Intel Xeon).", "r²SCAN+rVV10 relaxation in VASP, 2 runs (24 atoms): 1,003 to 1,492 s each on 16 vCPUs (AMD EPYC).", "PBEsol permittivity and Born charges by perturbation theory in VASP, 3 runs (24 atoms): 759 to 1,226 s each on 16 vCPUs (AMD EPYC).", "r²SCAN+rVV10 forces on displaced atoms in VASP, 4 runs (24 atoms): 729 to 996 s each on 16 vCPUs (AMD EPYC, Intel Xeon).", "r²SCAN+rVV10 relaxation under constant forces in VASP (24 atoms): 1,182 s on 16 vCPUs (AMD EPYC).", "r²SCAN+rVV10 levels on a fine mesh in VASP (24 atoms): 629 s on 16 vCPUs (AMD EPYC).", "PBEsol relaxation under constant forces in VASP (24 atoms): 310 s on 16 vCPUs (Intel Xeon).", "PBEsol levels on a fine mesh in VASP, 3 runs (24 atoms): 140 to 295 s each on 16 vCPUs (AMD EPYC, Intel Xeon).", "LDA relaxation in VASP, 2 runs (24 atoms): 281 to 877 s each on 16 vCPUs (AMD EPYC, Intel Xeon).", "LDA forces on displaced atoms in VASP, 2 runs (24 atoms): 286 to 475 s each on 16 vCPUs (AMD EPYC, Intel Xeon).", "LDA permittivity and Born charges by perturbation theory in VASP (24 atoms): 782 s on 16 vCPUs (AMD EPYC).", "LDA relaxation under constant forces in VASP (24 atoms): 294 s on 16 vCPUs (AMD EPYC).", "LDA levels on a fine mesh in VASP (24 atoms): 222 s on 16 vCPUs (AMD EPYC).", "HSE06 single point in VASP, 2 runs (24 atoms): 485 to 667 s each on 32 vCPUs (AMD EPYC).", "dielectric-dependent hybrid single point in VASP (24 atoms): 432 s on 32 vCPUs (AMD EPYC)."]}